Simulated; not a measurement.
{"formula": "Li2PtBr6", "space_group": "P-31m", "property": "refractive index and optical absorption", "method": {"name": "r²SCAN+rVV10 by independent particles, moved to HSE06's gap, without excitons, local fields, phonons or spin–orbit coupling", "program": "dft", "known_error": "In our tests on 54 crystals with direct gaps over 1.2 eV, it missed the refractive index measured below the gap by 3% on average, while Abbe numbers were about a quarter too high, and absorption near the edge was often only half the measured."}, "notes": ["Local fields would lower the index and the absorption most for light polarised perpendicular to its layers. In our tests on four layered semiconductors, that index less the one within the layers was 0.2 to 0.6 too high, so a large birefringence may be half the real one, and a small one many times too small or of the wrong sign. If p, d or f levels of Pt form a band edge, spin–orbit coupling mixes them, which can brighten a weak or forbidden transition, though not one that parity forbids.", "The onsets share the error of HSE06's gap. In our tests on nine compounds of Pd, Pt or Ir without moments, none an oxide, fluoride or chloride, HSE06 missed the measured gap by 0.3 eV on average, either way.", "The remaining notes are on the crystal's structure and ground state.", "In our tests on compounds of Rh, Ir, Pd, Pt or Au with oxygen or a halogen, the gap in r²SCAN+rVV10 was typically 30 to 50% narrower than HSE06's, which may itself be too wide."], "structure": {"cell": {"a": 6.504, "c": 6.27}, "sites": [["Li", "2c", "1/3", "2/3", 0], ["Pt", "1a", 0, 0, 0], ["Br", "6k", 0.3109, 0, 0.2313]], "relaxed_in": "r²SCAN+rVV10", "starting_structure": "a calculated one, made by putting other elements into a structure from the Materials Project or the Crystallography Open Database and relaxing it with the learned potential PET-OMat"}, "values": {"refractive_index_at_long_wavelengths": 2.18, "electronic_permittivity": 4.75, "refractive_index_at_589_nm": 2.35, "refractive_index_at_589_nm_by_polarisation": {"across c": 2.39, "along c": 2.27}, "birefringence_at_long_wavelengths": 0.082, "birefringence_at_589_nm": 0.126, "abbe_number": 7.0, "onset_of_direct_absorption_at_1_per_μm_eV": 2.92, "onset_above_band_gap_eV": 0.21, "onset_of_direct_absorption_at_10_per_μm_eV": 3.05, "direct_absorption_at_589_nm_per_μm": 0, "efficiency_of_an_ideal_solar_cell_0.5_μm_thick_by_direct_absorption_percent": 5.3}, "ground_state": {"method": "r²SCAN+rVV10", "program": "dft", "energy_above_hull_meV_per_atom": 0, "magnetic_order": "none"}, "notes_on_the_results": {"notes": ["Every transition is moved up by 0.89 eV, which makes the least direct gap 2.82 eV, as in HSE06. The band gap in HSE06 is 2.71 eV, and without phonons nothing is absorbed between the two.", "The transition across r²SCAN+rVV10's least direct gap, at M, is forbidden or nearly so: its Kane energy 2|p|²/m is under 0.01 eV. The first transition at that point whose mean Kane energy is 1 eV or more lies 0.89 eV higher.", "The polarisations' onsets lie close together: their spread, from where one reaches 1 per μm to where all do, is 0.03 eV.", "Up to 10 eV, the mean ε₂, smoothed by 0.1 eV, has peaks of 5.6 at 3.5 eV and 7.4 at 5.6 eV.", "Sunlight (AM1.5G) offers 3.9 mA/cm² above the band gap of 2.71 eV, of which a film 500 nm thick on a mirror, with no reflection at its front, absorbs 2.4 by direct transitions. With only the radiative loss of a perfect absorber with that gap, a film's efficiency would be 5.3%.", "Spin–orbit coupling, which is left out, narrows the band gap by 0.06 eV, but hardly changes the least direct one."]}, "run_times": {"this_property": ["HSE06 single point with band energies (9 atoms, 4×4×4 k-mesh, bands at 1 k-point): 12 s on 16 vCPUs (AMD EPYC).", "r²SCAN+rVV10 single point with independent-particle optics (9 atoms, 81 k-points, 81 bands, k·p interpolation between the k-points): 42 s on 4 vCPUs (Intel Xeon).", "r²SCAN+rVV10 single point with independent-particle optics (9 atoms, 81 k-points, 1 k-point for the optics, 22 empty bands): 21 s on 4 vCPUs (Intel Xeon).", "Together these used 7.4 vCPU-minutes."]}}